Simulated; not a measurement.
{"formula": "LaB2C", "space_group": "R-3m", "property": "electric field gradients and quadrupole couplings", "method": {"name": "r²SCAN", "program": "dft", "known_error": "In our tests on 74 crystals, 83 quadrupole couplings of various elements lay typically 10% from the measured ones, and within 25% four times in five, though small ones can be far off."}, "notes": ["The gradients are for atoms at rest. Vzz is the tensor's principal value of largest size. A coupling is the size of eQVzz/h, for the isotope's tabulated quadrupole moment Q (Stone, IAEA, INDC(NDS)-0833, 2021). A site's number counts its element's sites in the structure's order."], "caution": "Some of these results are doubtful; see the notes after them.", "structure": {"cell": {"a": 6.715, "c": 11.953}, "sites": [["La", "3a", 0, 0, 0], ["La", "6c", 0, 0, 0.3099], ["B", "18g", 0.2778, 0, 0.5], ["C", "9d", 0.5, 0, 0.5]], "relaxed_in": "r²SCAN", "starting_structure": "a calculated one, made by putting other elements into a structure from the Materials Project or the Crystallography Open Database and relaxing it with the learned potential PET-OMat"}, "values": {"sites": {"La1": {"Vzz_1e21_V_per_m2": -7.74, "asymmetry": 0.0, "isotope": "139La", "quadrupole_coupling_size_MHz": 38.6, "highest_NQR_line_MHz": 8.26}, "La2": {"Vzz_1e21_V_per_m2": -6.93, "asymmetry": 0.0, "isotope": "139La", "quadrupole_coupling_size_MHz": 34.5, "highest_NQR_line_MHz": 7.39}, "B": {"Vzz_1e21_V_per_m2": 1.29, "asymmetry": 0.96, "Vzz_axis": "along c", "isotope": "11B", "quadrupole_coupling_size_MHz": 1.27, "highest_NQR_line_MHz": 0.725}, "C": {"Vzz_1e21_V_per_m2": 2.98, "asymmetry": 0.9}}}, "ground_state": {"method": "r²SCAN", "program": "dft", "energy_above_hull_meV_per_atom": 22, "magnetic_order": "none"}, "notes_on_the_results": {"notes": ["By Löwdin's projections, B's p orbital along the axis of Vzz holds 0.76 electrons, and the two across it 0.84 each on average. These counts move charge from anions to cations, so they compare only between sites with like neighbours, and to about 0.03 electron. In our tests an imbalance of under 0.2 electron followed the gradient poorly.", "At La1, La2 and C, a coarser mesh of k-points may change the gradient by up to a quarter, or by 0.04 × 10²¹ V/m² where it is small.", "Where the asymmetry is near 1, Vzz's sign and axis say little.", "The remaining notes are on the crystal's structure and ground state.", "Learned potentials relaxed some other structures of this formula and put them higher, and DFT didn't calculate them, so one may still be lower."]}, "run_times": {"this_property": ["r²SCAN single point with electric field gradients (12 atoms, 1,350 k-points): 8 s on 16 vCPUs (AMD EPYC).", "r²SCAN single point with electric field gradients (12 atoms, 9×9×9 k-mesh): 12 s on 4 vCPUs (AMD EPYC).", "r²SCAN single point (12 atoms, 9×9×9 k-mesh): 18 s on 4 vCPUs (AMD EPYC).", "Together these used 4.1 vCPU-minutes."]}}